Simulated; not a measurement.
{"formula": "Zr3RhAl3Si2", "space_group": "P-62m", "property": "relaxed structure and formation energy", "method": {"name": "r²SCAN", "program": "dft", "known_error": "On alloys and other crystals with few anions or none in our tests, it missed measured formation enthalpies by 0.05 eV per atom and volumes by 1.5% on average. Its competing phases and elements may have used any of our builds. Put on one zero, their energies agreed within 0.13 meV per atom in nine of ten, but about one magnetic run in fifty ended in another state."}, "notes": ["A learned potential took the relaxation's first steps, and DFT finished it. No distortion of lower symmetry was looked for, except any that an order of spins or orbitals brings, so the crystal may be unstable against one.", "The hull is built from a list of measured and predicted phases of these elements, in the same method. Most of those were relaxed by a learned potential and then loosely by DFT, which in a few left the potential's cell as it was.", "In our tests the cohesive energies of 22 transition metals missed by 0.4 eV per atom on average, and a compound carries its elements' errors in proportion.", "The states at the Fermi level are averaged over about 0.1 eV.", "The formation energy is relative to ω-Zr (lower in r²SCAN than its usual form), fcc Rh, fcc Al and diamond Si.", "Our list of phases has no other structure of this formula, so none was compared."], "structure": {"cell": {"a": 6.62, "c": 3.986}, "sites": [["Zr", "3f", 0.4251, 0, 0], ["Rh", "1a", 0, 0, 0], ["Al", "3g", 0.7599, 0, 0.5], ["Si", "2d", "1/3", "2/3", 0.5]], "relaxed_in": "r²SCAN", "before_relaxation": {"source": "a calculated one from the Alexandria database", "space_group": "P-62m", "cell": {"a": 6.667, "c": 3.983}, "sites": [["Zr", "3f", 0.4248, 0, 0], ["Rh", "1a", 0, 0, 0], ["Al", "3g", 0.7589, 0, 0.5], ["Si", "2d", "1/3", "2/3", 0.5]]}}, "values": {"formation_energy_eV_per_atom": -0.839, "energy_above_hull_meV_per_atom": 73, "cohesive_energy_eV_per_atom": 5.57, "band_gap_eV": 0.0, "states_at_fermi_level_per_eV_per_atom": 0.58, "unenhanced_sommerfeld_coefficient_mJ_per_K2_per_mol_of_atoms": 1.36, "density_g_per_cm3": 5.64, "volume_Å3_per_atom": 16.81, "magnetic_order": "none", "dimensions_of_bonding": 3, "is_polar": false, "nearest_neighbours_Å": {"Rh–Al": 2.55, "Al–Si": 2.57, "Zr–Si": 2.81}, "neighbours": {"Zr": "4 Si at 2.81 Å, 1 Rh at 2.81 Å, 6 Al (2 at 2.98 and 4 at 3.15 Å) and 4 Zr at 3.42 Å", "Rh": "6 Al at 2.55 Å and 3 Zr at 2.81 Å", "Al": "2 Rh at 2.55 Å, 2 Si at 2.57 Å, 2 Al at 2.75 Å and 6 Zr (2 at 2.98 and 4 at 3.15 Å)", "Si": "3 Al at 2.57 Å and 6 Zr at 2.81 Å"}, "shortest_distances_of_other_pairs_Å": {"Si–Si": 3.82, "Rh–Rh": 3.99}, "lowest_mixture_of_other_formulas": [{"formula": "Zr2Rh3Al9", "space_group": "C2/c", "share_of_atoms": 0.518, "formation_energy_eV_per_atom": -0.866, "structure_is_from": "Alexandria"}, {"formula": "ZrSi", "space_group": "Cmcm", "share_of_atoms": 0.296, "formation_energy_eV_per_atom": -0.98, "structure_is_from": "the Materials Project"}, {"formula": "Zr3Si2", "space_group": "P4/mbm", "share_of_atoms": 0.185, "formation_energy_eV_per_atom": -0.928, "structure_is_from": "the Materials Project"}], "energy_above_that_mixture_meV_per_atom": 73}, "notes_on_the_results": {"notes": ["No lower state came from starting with parallel or opposed spins. The first, coarse run had moments, which died in the relaxation."]}, "run_times": {"relaxation_and_ground_state": ["The learned potential PET-MAD, first guess at the structure, which DFT may not use (9 atoms): 11 s on 4 vCPUs (AMD EPYC).", "r²SCAN single point, 11 runs: from 6 s (9 atoms, 324 k-points, light settings) to 22 s (9 atoms, 243 k-points, spin-polarised, light settings) on 4 vCPUs, summing to 2.3 min.", "r²SCAN single point, 3 runs (18 atoms, spin-polarised, light settings): from 16 s (162 k-points) to 17 s (180 k-points) on 16 vCPUs (AMD EPYC), summing to 50 s.", "r²SCAN relaxation, 3 runs (9 atoms): from 9 s (832 k-points, 4 steps) to 17 s (360 k-points, spin-polarised, 5 steps) on 16 vCPUs (AMD EPYC), summing to 41 s.", "r²SCAN single point with band energies (9 atoms, 360 k-points, bands at 144 k-points): 8 s on 16 vCPUs (AMD EPYC).", "Together these used 36 vCPU-minutes."]}}